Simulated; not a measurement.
{"formula": "CuIn5S8", "space_group": "C2", "property": "electric field gradients and quadrupole couplings", "method": {"name": "r²SCAN", "program": "dft", "known_error": "In our tests on 74 crystals, 83 quadrupole couplings of various elements lay typically 10% from the measured ones, and within 25% four times in five, though small ones can be far off."}, "notes": ["The gradients are for atoms at rest. Vzz is the tensor's principal value of largest size. A coupling is the size of eQVzz/h, for the isotope's tabulated quadrupole moment Q (Stone, IAEA, INDC(NDS)-0833, 2021). A site's number counts its element's sites in the structure's order.", "Spin–orbit coupling is left out, which can move the gradients at and beside In. In our tests it moved some heavy elements' by next to nothing, and Bi's in Bi₂Se₃ by over half.", "The remaining notes are on the crystal's structure and ground state.", "r²SCAN puts Cu's and Ag's filled d levels too high, so such a compound's gap is typically 0.6 to 1.1 eV too narrow, and can close."], "structure": {"cell": {"a": 7.888, "b": 11.214, "c": 7.883, "beta": 90.17}, "sites": [["Cu", "2a", 0, 0, 0], ["In", "2a", 0, 0.5105, 0], ["In", "2b", 0, 0.501, 0.5], ["In", "2b", 0, 0.9907, 0.5], ["In", "4c", 0.2386, 0.7513, 0.2351], ["S", "4c", 0.0124, 0.3679, 0.2484], ["S", "4c", 0.0146, 0.8768, 0.765], ["S", "4c", 0.2346, 0.1233, 0.0143], ["S", "4c", 0.2483, 0.1335, 0.4899]], "relaxed_in": "r²SCAN", "starting_structure": "a guess, made by putting other elements into another crystal's structure, and relaxing or resizing it with learned potentials"}, "values": {"sites": {"Cu": {"Vzz_1e21_V_per_m2": 0.91, "asymmetry": 0.47, "Vzz_axis": "along b", "isotope": "63Cu", "quadrupole_coupling_size_MHz": 4.86, "highest_NQR_line_MHz": 2.52}, "In1": {"Vzz_1e21_V_per_m2": -8.42, "asymmetry": 0.66, "isotope": "115In", "quadrupole_coupling_size_MHz": 157, "highest_NQR_line_MHz": 25.3}, "In2": {"Vzz_1e21_V_per_m2": 0.41, "asymmetry": 0.04, "isotope": "115In", "quadrupole_coupling_size_MHz": 7.68, "highest_NQR_line_MHz": 1.28}, "In3": {"Vzz_1e21_V_per_m2": -8.17, "asymmetry": 0.69, "isotope": "115In", "quadrupole_coupling_size_MHz": 152, "highest_NQR_line_MHz": 24.4}, "In4": {"Vzz_1e21_V_per_m2": -8.72, "asymmetry": 0.64, "isotope": "115In", "quadrupole_coupling_size_MHz": 163, "highest_NQR_line_MHz": 26.2}, "S1": {"Vzz_1e21_V_per_m2": -8.01, "asymmetry": 0.27, "isotope": "33S", "quadrupole_coupling_size_MHz": 13.4, "highest_NQR_line_MHz": 6.8}, "S2": {"Vzz_1e21_V_per_m2": -11.4, "asymmetry": 0.43, "isotope": "33S", "quadrupole_coupling_size_MHz": 19.1, "highest_NQR_line_MHz": 9.86}, "S3": {"Vzz_1e21_V_per_m2": -12.0, "asymmetry": 0.28, "isotope": "33S", "quadrupole_coupling_size_MHz": 20.2, "highest_NQR_line_MHz": 10.2}, "S4": {"Vzz_1e21_V_per_m2": -8.4, "asymmetry": 0.18, "isotope": "33S", "quadrupole_coupling_size_MHz": 14.1, "highest_NQR_line_MHz": 7.08}}}, "ground_state": {"method": "r²SCAN", "program": "dft", "energy_above_hull_meV_per_atom": 37, "magnetic_order": "none"}, "notes_on_the_results": {"notes": ["By Löwdin's projections, Cu's d orbitals hold 9.79 electrons, and dxy + dx²−y² − (dxz + dyz)/2 − dz² is +0.02, with z along the axis of Vzz. These counts move charge from anions to cations, so they compare only between sites with like neighbours, and to about 0.03 electron. A positive imbalance makes Vzz more positive, but uneven p orbitals, which aren't counted, often outweigh it.", "The remaining notes are on the crystal's structure and ground state.", "The crystal lies 37 meV per atom above another structure of this formula, one from the Materials Project in space group F-43m."]}, "run_times": {"this_property": ["r²SCAN single point with electric field gradients (14 atoms, 128 k-points): 13 s on 16 vCPUs (AMD EPYC).", "r²SCAN single point (14 atoms, 128 k-points): 19 s on 16 vCPUs (AMD EPYC).", "Together these used 8.5 vCPU-minutes."]}}